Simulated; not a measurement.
{"material": "amorphous ZrO₂", "defect": "Sb in place of Zr", "method": "These results are calculated by density functional theory, in the hybrid HSE06 unless a key names another functional. The film is modelled by 6 periodic cells, with no surface, which were chosen from 12 for a low energy and a wide gap. First the learned potential PET-MAD-S 1.6 quenched them from the melt at about 70 K/ps, with springs to keep hot anions from pairing. r²SCAN then aged each by keeping whichever of over 100 local disturbances lowered it, and r²SCAN+rVV10 relaxed it to zero stress. Plain r²SCAN then relaxed its atoms once more. Each site is a random Zr atom of a cell. The film only relaxes about the defect, and isn't melted or annealed with it, so an impurity that was there during growth may be bonded otherwise. Our plane-wave PAW DFT code relaxed each charge at fixed volume and spin, first in r²SCAN (500 eV) from distorted starts and from the neighbouring charges' structures, and then in HSE06 (450 eV) from the best of those, at Γ. Spin–orbit coupling and zero-point motion are left out. Charged cells have Kumagai and Oba's correction, and vertical levels that of Gake et al., both in our own code, with the film's dielectric constants from perturbation theory in r²SCAN, at Γ in one to three of its cells.", "known_error": "In our tests, mostly on vacancies, H and main-group guests in oxides and nitrides, a site's thermodynamic level in HSE06 moved by 0.05 eV in VASP at the same structures (root mean square), by 0.2 in a cell four times as large, and by 0.2 with 60% more starts, which moved a mean of six sites by 0.1. Most hardly moved, and a few by 1 eV or more. Those starts moved HSE06's vertical levels by 0.4 eV, and formation energies in both HSE06 and r²SCAN by 0.2, apart from two sites in Si₃N₄. Where we compared them, HSE06's gaps of such cells lay from about 1.5 eV under measured ones (SiO₂ and AlN) to about 1 over (Nb₂O₅), so whether a level near an edge is in a real film's gap isn't settled.", "check_against_measurements": "In HSE06, eleven vertical levels in amorphous oxides were 0.9 eV from measured absorption, photoemission and detrapping energies (root mean square), which misses our bar of 0.6, though an absorption also has the attraction that these leave out. The error in a change was 1.2 eV, against 2.1 for predicting none. HSE06's thermodynamic levels in two silicate glasses failed against redox potentials in melts: under 80% of pairs were in order, and changes were worse than predicting none. A melt compensates each charge and these cells don't, and the errors follow the defect's charge, by about 1 eV for each unit.", "definitions": "A level is the Fermi level at which two relaxed charges are equal in energy, whatever barrier lies between them. A vertical level keeps the atoms of its first charge, and has no attraction between electron and hole. Each method's edges are its own highest filled and lowest empty levels of the same cell with nothing added. They can be tail states, and they and the film's own traps can lie on the miscoordinated atoms that a fast quench leaves. U is the level at which a charge gains an electron less that at which it loses one. It is given only at sites where every carrier is on or beside the defect, and the spin on the Sb changes in both steps with no bond between anions made or broken, so its mean needn't be the difference of the mean levels. A carrier counts as spread if under about half of it lies in a sphere of 15 atoms' volume. So small a cell can't hold a shallow, hydrogen-like state. A state with no unpaired electron is spin-restricted. Each method has its own state of each charge, which is the lowest that it found, except that one with a spread carrier has to be 0.7 eV lower to count, and one with a carrier trapped elsewhere 0.5 eV. Charges that weren't tried can be lower, as the film itself can trap further carriers. A bond is any contact within 0.45 Å of the covalent radii's sum that no third atom bridges at over 80°. Formation energies have the Fermi level at the method's own valence edge, and exchange atoms with rhombohedral Sb and ω-Zr. They leave out what the glass itself gained, where undoing the defect shows a gain. If the Sb held all the change, its formal valence would be the charge plus 4. An atom's spin or share is that in its Voronoi cell.", "charges_tried": ["+1", "0", "−1"], "site": "1 of 6", "place_angstrom": [2.57, 9.82, 9.11], "bonds_of_the_Zr_that_was_there_in_r2scan": "O at 2.03, O at 2.04, O at 2.05, O at 2.09, O at 2.15, O at 2.20 Å", "the_host_cells_atoms_by_number_of_bonds_in_r2scan": {"O": {"2": 1, "3": 48, "4": 23}, "Zr": {"5": 1, "6": 12, "7": 23}}, "structure_before_relaxing_made_from_the_r2scan_host": {"lattice_angstrom": [[10.781, -0.243, 0.271], [-0.239, 11.402, 0.036], [0.272, 0.034, 10.858]], "positions_angstrom": {"O1": [11.08, 0.84, 10.55], "O2": [0.97, 1.37, 7.25], "O3": [10.12, 6.13, 8.56], "O4": [5.57, 4.63, 1.1], "O5": [1.54, 9.35, 1.35], "O6": [9.0, 8.12, 9.72], "O7": [5.75, 11.24, 7.45], "O8": [2.54, 5.81, 5.42], "O9": [9.94, 6.13, 0.72], "O10": [10.01, 3.56, 1.99], "O11": [0.52, 10.02, 9.43], "O12": [8.1, 4.27, 5.64], "O13": [11.04, 8.69, 3.85], "O14": [5.45, 4.95, 3.89], "O15": [10.36, 9.97, 7.36], "O16": [4.99, 7.62, 0.93], "O17": [-0.52, 7.84, 6.15], "O18": [5.62, 1.86, 1.36], "O19": [8.41, 4.07, 10.84], "O20": [6.07, 11.73, 3.92], "O21": [2.15, 5.17, 8.2], "O22": [10.06, 2.67, 4.63], "O23": [7.68, 6.67, 6.72], "O24": [0.89, 3.88, 10.21], "O25": [4.41, 1.62, 6.08], "O26": [2.54, 5.73, 0.32], "O27": [3.29, 10.88, 4.7], "O28": [9.12, -0.2, 4.6], "O29": [1.23, 0.35, 2.14], "O30": [2.76, -0.11, 10.47], "O31": [3.28, 3.02, 0.6], "O32": [5.83, 7.79, 3.59], "O33": [5.27, 1.02, 9.83], "O34": [-0.43, 5.56, 4.37], "O35": [0.93, 6.89, 2.11], "O36": [8.14, 5.87, 2.97], "O37": [4.39, 6.22, 8.71], "O38": [1.71, 8.08, 8.19], "O39": [9.53, 9.22, 1.45], "O40": [6.79, 6.54, 9.44], "O41": [3.18, 8.34, 5.77], "O42": [7.19, 1.91, 5.92], "O43": [7.02, 2.24, 8.62], "O44": [8.09, 4.61, 8.17], "O45": [1.83, 4.36, 2.76], "O46": [7.95, 9.43, 6.35], "O47": [5.34, 3.95, 9.29], "O48": [3.11, 2.7, 8.68], "O49": [8.62, 0.52, 7.54], "O50": [9.14, 12.41, 2.06], "O51": [3.34, 8.42, 10.37], "O52": [5.46, 3.86, 6.73], "O53": [7.6, 7.27, 0.99], "O54": [1.35, 13.51, 4.16], "O55": [4.26, 8.84, 8.1], "O56": [7.71, 1.47, 0.09], "O57": [8.6, 8.17, 4.15], "O58": [2.2, 3.26, 6.22], "O59": [4.01, -0.4, 2.04], "O60": [6.9, -1.09, 1.78], "O61": [2.76, 11.06, 7.49], "O62": [4.19, 2.66, 3.62], "O63": [8.66, 10.75, 9.94], "O64": [9.89, 2.33, 8.91], "O65": [3.8, 6.16, 2.57], "O66": [6.35, 9.64, 9.93], "O67": [5.17, 6.74, 6.21], "O68": [7.3, 2.79, 3.3], "O69": [0.91, -0.24, 4.74], "O70": [3.38, 8.62, 3.16], "O71": [10.54, 3.9, 6.92], "O72": [5.75, 9.67, 5.21], "Zr73": [6.19, 6.28, 2.16], "Zr74": [4.95, 2.17, 7.93], "Zr75": [7.76, 9.18, 0.33], "Zr76": [7.16, 0.15, 9.12], "Zr77": [3.02, 6.83, 7.28], "Zr78": [8.75, 6.02, 10.06], "Zr79": [9.77, 7.43, 2.54], "Zr80": [0.27, 10.77, 0.55], "Zr81": [10.62, 0.96, 3.77], "Zr82": [2.13, -1.22, 3.24], "Zr83": [5.73, 3.05, 4.8], "Zr84": [5.13, 9.99, 3.16], "Zr85": [10.4, 0.12, 8.64], "Zr86": [6.22, 5.5, 7.68], "Zr87": [3.86, 4.08, 2.33], "Zr88": [1.07, 3.33, 8.03], "Zr89": [9.64, 2.4, 0.26], "Zr90": [5.27, 7.92, 9.79], "Zr91": [7.38, -0.11, 5.74], "Zr92": [3.96, 6.89, 4.46], "Zr93": [7.01, 7.96, 5.35], "Zr94": [8.51, 2.8, 7.26], "Zr95": [2.76, 7.63, 1.37], "Zr96": [10.51, 8.19, 8.39], "Zr97": [3.4, 4.5, 9.7], "Zr98": [1.14, 4.1, 4.72], "Zr99": [0.68, 5.1, 1.08], "Zr100": [4.07, 1.07, 11.47], "Zr101": [4.12, 10.05, 6.43], "Zr102": [8.82, 4.11, 3.72], "Zr103": [6.63, 3.13, 10.69], "Zr104": [2.4, 1.22, 5.74], "Zr105": [7.3, 1.0, 2.21], "Zr106": [9.49, 5.68, 6.56], "Zr107": [9.9, 9.42, 5.4], "Sb108": [2.57, 9.82, 9.11]}}, "gap_in_hse06_ev": 5.28, "gap_in_r2scan_ev": 4.11, "levels": [{"charges": "+1/0", "above_valence_edge_in_hse06_ev": 3.84, "below_conduction_edge_in_hse06_ev": 1.44, "above_valence_edge_in_r2scan_ev": 2.88}, {"charges": "0/−1", "above_valence_edge_in_hse06_ev": 2.51, "below_conduction_edge_in_hse06_ev": 2.77, "above_valence_edge_in_r2scan_ev": 1.76}, {"charges": "+1/−1", "above_valence_edge_in_hse06_ev": 3.17, "below_conduction_edge_in_hse06_ev": 2.11, "above_valence_edge_in_r2scan_ev": 2.32}], "vertical_levels": [{"from_charge": "0", "to_charge": "+1", "above_valence_edge_in_hse06_ev": 1.91, "below_conduction_edge_in_hse06_ev": 3.37}, {"from_charge": "0", "to_charge": "−1", "above_valence_edge_in_hse06_ev": 4.01, "below_conduction_edge_in_hse06_ev": 1.27}, {"from_charge": "−1", "to_charge": "0", "above_valence_edge_in_hse06_ev": 1.1, "below_conduction_edge_in_hse06_ev": 4.18}], "u_by_charge_in_hse06_ev": {"0": -1.33}, "states_in_hse06": [{"charge": "+1", "unpaired_electrons": 0, "lowest_of_the_charges_tried_at_fermi_levels": "below 3.17 eV", "formation_energy_in_r2scan_ev": 4.98, "correction_included_in_hse06_ev": 0.03, "bonds_of_the_added_Sb": "O at 1.92, O at 1.96, O at 1.96, O at 2.00, O at 2.01, O at 2.01 Å", "unpaired_electrons_tried_in_either_method": [0], "starts": {"HSE06": 1, "r²SCAN": 7}, "largest_force_ev_per_angstrom": 0.028, "relaxed_positions_of_atoms_that_moved_over_0.15_angstrom": {"O11": [0.57, 9.88, 9.48], "O14": [5.92, 5.39, 4.1], "O22": [10.16, 2.71, 4.52], "O25": [4.21, 1.18, 6.42], "O26": [2.6, 5.61, 0.41], "O30": [2.87, -0.29, 10.35], "O32": [5.84, 7.94, 3.51], "O36": [8.33, 5.91, 2.86], "O51": [3.21, 8.34, 10.37], "O55": [4.23, 9.02, 8.26], "O61": [2.44, 10.75, 7.52], "O62": [4.36, 3.12, 3.78], "Zr83": [6.03, 3.47, 4.77], "Zr87": [3.73, 4.07, 2.21], "Zr101": [4.11, 10.24, 6.47], "Zr102": [8.94, 4.16, 3.64], "Sb108": [2.51, 9.65, 9.09]}}, {"charge": "0", "unpaired_electrons": 1, "carriers": "on or beside the defect", "formation_energy_in_r2scan_ev": 7.86, "bonds_of_the_added_Sb": "O at 2.02, O at 2.03, O at 2.07, O at 2.08, O at 2.13, O at 2.37 Å", "atoms_with_most_spin": [{"atom": "Sb108", "spin": 0.33}, {"atom": "O61", "spin": 0.14, "from_the_added_atom_angstrom": 2.1, "bonds": "Zr at 2.01, Sb at 2.08, Zr at 2.31 Å"}, {"atom": "O30", "spin": 0.14, "from_the_added_atom_angstrom": 2.1, "bonds": "Zr at 2.02, Sb at 2.07, Zr at 2.19 Å"}, {"atom": "O51", "spin": 0.12, "from_the_added_atom_angstrom": 2.0, "bonds": "Sb at 2.03, Zr at 2.04, Zr at 2.12 Å"}], "unpaired_electrons_tried_in_either_method": [1], "starts": {"HSE06": 1, "r²SCAN": 14}, "largest_force_ev_per_angstrom": 0.045, "relaxed_positions_of_atoms_that_moved_over_0.15_angstrom": {"O55": [4.35, 8.72, 8.03]}}, {"charge": "−1", "unpaired_electrons": 0, "carriers": "on or beside the defect", "lowest_of_the_charges_tried_at_fermi_levels": "above 3.17 eV", "formation_energy_in_r2scan_ev": 9.62, "correction_included_in_hse06_ev": 0.06, "bonds_of_the_added_Sb": "O at 1.98, O at 2.02, O at 2.02, O at 2.30, Zr at 3.04 Å", "other_minima": [{"uncorrected_energy_over_this_in_hse06_ev": 0.07, "unpaired_electrons": 0}], "unpaired_electrons_tried_in_either_method": [0, 2], "starts": {"HSE06": 2, "r²SCAN": 19}, "largest_force_ev_per_angstrom": 0.019, "relaxed_positions_of_atoms_that_moved_over_0.15_angstrom": {"O11": [0.55, 9.93, 9.55], "O25": [4.49, 1.89, 5.84], "O55": [4.56, 8.61, 7.97], "O61": [3.25, 11.72, 7.37], "O62": [4.27, 2.76, 3.5], "Zr74": [4.86, 2.06, 7.85], "Zr101": [4.11, 10.06, 6.59]}}]}